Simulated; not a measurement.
{"formula": "Cs2AgI5", "space_group": "Fmmm", "property": "band gap", "method": {"name": "HSE06, without phonons or spin–orbit coupling, but for the values that name the coupling", "program": "dft", "known_error": "In our tests on 80 compounds of Cu or Ag, HSE06 missed the measured gap by 0.35 eV on average, and was usually too narrow."}, "notes": ["HSE06's band edges were sought on its k-mesh, at points where the ground state's bands lie at or near their edges, and where its own levels pointed to a narrower gap. So a place that symmetry doesn't fix is usually taken from those bands, and is only rough.", "The change that spin–orbit coupling makes to the gap is from HSE06 made self-consistent with it.", "Coordinates of k are in the reciprocal axes of the conventional cell."], "values": {"band_gap_eV": 1.75, "gap_type": "indirect", "valence_top_at": "near k = (0.49, 0, 0.52)", "conduction_bottom_at": "zone-boundary point k = (1, 0, 0)", "least_direct_gap_eV": 1.79, "least_direct_gap_at": "near k = (0.58, 0, 0.5)", "band_gap_with_spin_orbit_eV": 1.71, "least_direct_gap_with_spin_orbit_eV": 1.76}, "structure": {"cell": {"a": 9.027, "b": 12.275, "c": 13.199}, "sites": [["Cs", "8f", 0.25, 0.25, 0.25], ["Ag", "4a", 0, 0, 0], ["I", "4b", 0, 0, 0.5], ["I", "8h", 0, 0.2576, 0], ["I", "8i", 0, 0, 0.201]], "relaxed_in": "r²SCAN+rVV10", "starting_structure": "a calculated one from the Alexandria database"}, "ground_state": {"method": "r²SCAN+rVV10", "program": "dft", "energy_above_hull_meV_per_atom": 38, "band_gap_eV": 1.3, "band_gap_with_spin_orbit_eV": 1.27, "magnetic_order": "none"}, "run_times": {"this_property": ["HSE06 single point with band energies, 2 runs (8 atoms): 9 s (16 k-points, bands at 1 k-point) and 12 s (45 k-points, bands at 5 k-points) on 16 vCPUs (AMD EPYC).", "HSE06+SOC single point with band energies (8 atoms, 16 k-points, bands at 1 k-point): 2.4 min on 16 vCPUs (Intel Xeon).", "Together these used 44 vCPU-minutes."]}}